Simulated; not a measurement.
{"formula": "CsNi(CO3)2", "space_group": "C2/c", "property": "magnetic ground state among collinear orders", "method": {"name": "r²SCAN+U (U = 2.4 eV on Ni)", "program": "dft", "known_error": "On oxides and halides with a U in our tests, it told rightly whether a magnet has a net moment or is an antiferromagnet in 158 of 184, missed measured ordered moments by 0.3 μB on average, and gave an order to 10 of 11 that really have none. Its competing phases and elements may have used any of our builds. Put on one zero, their energies agreed within 0.13 meV per atom in nine of ten, but about one magnetic run in fifty ended in another state."}, "notes": ["The moments are spins alone, and a site's is that within a sphere whose radius is about 0.4 of its atom's shortest bond.", "A label such as O1 counts that element's sites, in the structure's order.", "The polarisation is averaged over about 0.1 eV."], "caution": "Some of these results are doubtful; see the notes after them.", "structure": {"cell": {"a": 8.674, "b": 9.254, "c": 7.507, "beta": 115.62}, "sites": [["Cs", "4e", 0, 0.1084, 0.25], ["Ni", "4e", 0, 0.6445, 0.25], ["C", "8f", 0.1964, 0.389, 0.1924], ["O", "8f", 0.0653, 0.3521, 0.0375], ["O", "8f", 0.1624, 0.1796, 0.7449], ["O", "8f", 0.1885, 0.4951, 0.2987]], "relaxed_in": "r²SCAN+U (U = 2.4 eV on Ni)", "starting_structure": "a calculated one from the Alexandria database"}, "values": {"magnetic_order": "ferromagnetic", "kind_of_order_is_decided_in_this_method": false, "net_moment_μB_per_formula_unit": 1.0, "magnetisation_T": 0.086, "site_moments_μB": {"Ni": 1.64, "O1": -0.08, "O2": -0.08, "O3": -0.07}, "spin_polarisation_at_fermi_level_percent": 100, "whole_band_gap_of_the_insulating_spin_eV": 3.88, "list_of_orders": [{"order": "parallel spins", "energy_meV_per_magnetic_atom": 0}, {"order": "spins opposed in half of the Ni–Ni pairs at 4.61 Å and half at 4.76 Å", "energy_meV_per_magnetic_atom": 8.1}, {"order": "spins opposed in all of the Ni–Ni pairs at 4.61 Å and all at 4.76 Å", "energy_meV_per_magnetic_atom": 10.2}, {"order": "spins opposed in all of the Ni–Ni pairs at 4.61 Å and half at 4.76 Å", "energy_meV_per_magnetic_atom": 24}]}, "ground_state": {"method": "r²SCAN+U", "program": "dft", "energy_above_hull_meV_per_atom": 105}, "notes_on_the_results": {"notes": ["By their coarse meshes of k-points, the list's energies can be several meV off.", "The magnetic order is undecided, since the lowest states are too close to rank with confidence. One of them has opposed spins and no net moment, and the values are for another.", "This is the lowest state found from 11 collinear starts. The list's distances and energies, per Ni, are from rougher runs with fewer k-points, on the structure relaxed from parallel spins. With the two compared states relaxed and with the full k-points, the best other state (spins opposed in all of the pairs at 4.61 Å and half at 4.76 Å) lies 3.5 meV per Ni higher. The list leaves out further states, from +25 up.", "The best other state, which lay at +24 meV per Ni in the rougher runs, has relaxed into a structure that differs from the ground state's by a strain of up to 3.1% and shifts of up to 0.10 Å. A start with parallel spins that is relaxed from there reaches no clearly lower form.", "The electrons with a U may settle in several states, and this is the lowest that a search found in this cell. A run that starts from free atoms' orbitals, with high parallel spins, ends instead in another metallic state. That lies 8 meV per atom above the lowest state that a search of the orbitals finds, with both on a starting guess that a learned potential had relaxed and DFT hadn't.", "It is a half-metal, with its gap in the minority spin.", "The crystal comes out as a metal with its U, which suits insulators: a U favours moments, and an order of charges or orbitals that would open a gap can be missed."]}}